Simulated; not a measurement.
{"formula": "Cs2NaLuF6", "space_group": "Fm-3m", "property": "band gap", "method": {"name": "HSE06, without phonons or spin–orbit coupling, but for the values that name the coupling", "program": "dft"}, "notes": ["The change that spin–orbit coupling makes to the gap is from HSE06 made self-consistent with it.", "The remaining notes are on the crystal's structure and ground state.", "r²SCAN puts Lu's filled 4f levels above fluorine's 2p band, so a fluoride's gap can be too narrow in r²SCAN. In our tests two Lu fluorides' gaps lay 1.2 to 1.3 eV under those with Y in place of Lu, against 0.2 to 0.3 in HSE06."], "structure": {"cell": {"a": 8.966}, "sites": [["Cs", "8c", 0.25, 0.25, 0.25], ["Na", "4a", 0, 0, 0], ["Lu", "4b", 0.5, 0.5, 0.5], ["F", "24e", 0.2615, 0, 0]], "relaxed_in": "r²SCAN", "starting_structure": "a calculated one from the Alexandria database"}, "values": {"band_gap_eV": 9.03, "gap_type": "direct", "valence_top_at": "Γ", "conduction_bottom_at": "Γ", "least_direct_gap_eV": 9.03, "band_gap_with_spin_orbit_eV": 8.9, "least_direct_gap_with_spin_orbit_eV": 8.9}, "ground_state": {"method": "r²SCAN", "program": "dft", "energy_above_hull_meV_per_atom": 0, "band_gap_eV": 7.03, "magnetic_order": "none"}, "notes_on_the_results": {"on_the_method": {"known_error": "In our tests on 19 halides to which it gave over 6 eV, HSE06 was 2 eV narrower than the measured gap on average."}}, "run_times": {"this_property": ["HSE06 single point with band energies (10 atoms, 3×3×3 k-mesh, bands at 3 k-points): 6 s on 16 vCPUs (AMD EPYC).", "r²SCAN+SOC single point with band energies (10 atoms, 3×3×3 k-mesh, with a search for the band edges over many further k-points): 10 s on 16 vCPUs (Intel Xeon).", "HSE06+SOC single point (10 atoms, 3×3×3 k-mesh): 30 s on 16 vCPUs (Intel Xeon).", "Together these used 12 vCPU-minutes."]}}